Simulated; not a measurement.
{"formula": "BaAl2Te4", "space_group": "P4/nbm", "property": "Bader charges", "method": {"name": "r²SCAN+rVV10, with Bader's analysis of the density", "program": "our DFT code", "known_error": "In our tests on over 100 crystals, our DFT code's and VASP's mean charges of an element differed by 0.01 e in the median, and by about 0.3 e at most, in perchlorates, where our DFT code's match a calculation with all the electrons."}, "notes": ["A Bader charge is not an oxidation state: in a salt it's usually smaller, and in an alloy it also counts how the atoms share the space.", "Our own script averages the atoms' charges, and gives any maximum of the density on a bond between two like atoms of a non-metal or metalloid to those atoms.", "The values leave out spin–orbit coupling.", "The remaining notes are on the crystal's structure and ground state.", "The gap in r²SCAN+rVV10 is typically 20 to 30% too narrow, by our tests.", "With spin–orbit coupling a gap in r²SCAN+rVV10 is usually too narrow, so it needn't be nearer the real one than the gap without."], "values": {"mean_charges_e": {"Ba": 1.45, "Al": 2.0, "Te": -1.36}, "mean_basin_volumes_Å3": {"Ba": 29.3, "Al": 8.1, "Te": 48.7}}, "structure": {"origin_choice": 2, "cell": {"a": 8.55, "c": 6.709}, "sites": [["Ba", "2a", 0.25, 0.25, 0], ["Al", "2c", 0.75, 0.25, 0], ["Al", "2d", 0.75, 0.25, 0.5], ["Te", "8m", 0.0821, 0.9179, 0.2513]], "relaxed_in": "r²SCAN+rVV10", "starting_structure": "a measured one from the Crystallography Open Database"}, "ground_state": {"method": "r²SCAN+rVV10", "program": "our DFT code", "energy_above_hull_meV_per_atom": 0, "magnetic_order": "none"}, "run_times": {"this_property": ["Our DFT code, r²SCAN+rVV10 single point with Bader charges (14 atoms, 72 k-points): 42 s on 4 vCPUs (Intel Xeon)."]}}